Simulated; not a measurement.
{"formula": "K3Na3MnCl8", "space_group": "R-3m", "property": "magnetic ground state among collinear orders", "method": {"name": "r²SCAN+U+rVV10 (U = 1.7 eV on Mn)", "program": "dft", "known_error": "On oxides and halides with a U in our tests, it told rightly whether a magnet has a net moment or is an antiferromagnet in 158 of 184, missed measured ordered moments by 0.3 μB on average, and gave an order to 10 of 11 that really have none. Its competing phases and elements may have used any of our builds. Put on one zero, their energies agreed within 0.13 meV per atom in nine of ten, but about one magnetic run in fifty ended in another state."}, "notes": ["The moments are spins alone, and a site's is that within a sphere whose radius is about 0.4 of its atom's shortest bond.", "In our tests on five chlorides and bromides, the gap in r²SCAN with a U was up to 1.5 eV too narrow."], "caution": "Some of these results are doubtful; see the notes after them.", "values": {"magnetic_order": "ferromagnetic", "kind_of_order_is_decided_in_this_method": false, "net_moment_μB_per_formula_unit": 5.0, "magnetisation_T": 0.15, "site_moments_μB": {"Mn": 4.53}, "list_of_orders": [{"order": "spins opposed in 2/3 of the Mn–Mn pairs at 8.06 Å and 2/3 at 8.47 Å", "energy_meV_per_magnetic_atom": -0.2}, {"order": "spins opposed in 2/3 of the Mn–Mn pairs at 8.06 Å and 1/3 at 8.47 Å", "energy_meV_per_magnetic_atom": -0.2}, {"order": "spins opposed in none of the Mn–Mn pairs at 8.06 Å and all at 8.47 Å", "energy_meV_per_magnetic_atom": -0.1}, {"order": "parallel spins", "energy_meV_per_magnetic_atom": 0}]}, "structure": {"cell": {"a": 8.059, "c": 21.233}, "sites": [["K", "9d", 0.5, 0, 0.5], ["Na", "9e", 0.5, 0, 0], ["Mn", "3a", 0, 0, 0], ["Cl", "6c", 0, 0, 0.2602], ["Cl", "18h", 0.1532, 0.8468, 0.0678]], "relaxed_in": "r²SCAN+U+rVV10 (U = 1.7 eV on Mn)", "starting_structure": "a calculated one from the Alexandria database"}, "ground_state": {"method": "r²SCAN+U+rVV10", "program": "dft", "energy_above_hull_meV_per_atom": 34}, "notes_on_the_results": {"notes": ["By their coarse meshes of k-points, the list's energies can be several meV off.", "The magnetic order is undecided, since the lowest states are too close to rank with confidence. One of them has opposed spins and no net moment, and the values are for another. The spins lie 8.1 Å or more apart and hardly couple, so they would be paramagnetic at all but the lowest temperatures.", "No state is clearly lower than this one, of those found from four collinear starts. The list's distances and energies, per Mn, are from rougher runs with fewer k-points, on the structure relaxed from parallel spins. With the full k-points, and relaxed only where that promised a gain, the best other state lies 0.2 meV per Mn lower. That is so slight that parallel spins are shown by convention. The gap depends on the order: in r²SCAN+U+rVV10 and on the same k-points, another state, with opposed spins and no net moment, has a gap that is 0.14 eV wider."]}}